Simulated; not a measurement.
{"formula": "Cs2LiYCl6", "space_group": "Fm-3m", "property": "band gap", "method": {"name": "HSE06, without phonons or spin–orbit coupling, but for the values that name the coupling", "program": "dft"}, "structure": {"cell": {"a": 10.387}, "sites": [["Cs", "8c", 0.25, 0.25, 0.25], ["Li", "4a", 0, 0, 0], ["Y", "4b", 0.5, 0.5, 0.5], ["Cl", "24e", 0.2474, 0, 0]], "relaxed_in": "r²SCAN+rVV10", "starting_structure": "a measured one from the Crystallography Open Database"}, "values": {"band_gap_eV": 6.33, "gap_type": "direct", "valence_top_at": "Γ", "conduction_bottom_at": "Γ", "least_direct_gap_eV": 6.33, "band_gap_with_spin_orbit_eV": 6.29}, "measured": ["Measured: band gap 7.5 eV (estimate from optical spectroscopy)."], "ground_state": {"method": "r²SCAN+rVV10", "program": "dft", "energy_above_hull_meV_per_atom": 0, "band_gap_eV": 5.42, "magnetic_order": "none"}, "notes_on_the_results": {"notes": ["The gap with spin–orbit coupling is HSE06's, less the 0.04 eV that the coupling takes from the gap in r²SCAN on this structure."], "on_the_method": {"known_error": "In our tests on 19 halides to which it gave over 6 eV, HSE06 was 2 eV narrower than the measured gap on average."}}, "run_times": {"this_property": ["HSE06 single point with band energies (10 atoms, 3×3×3 k-mesh, bands at 3 k-points): 13 s on 16 vCPUs (AMD EPYC).", "r²SCAN single point, 2 runs (10 atoms): 5 s (5×5×5 k-mesh) and 6 s (3×3×3 k-mesh) on 4 vCPUs (AMD EPYC).", "r²SCAN single point with band energies, 2 runs (10 atoms, 3×3×3 k-mesh): 5 s (bands at 2 k-points) and 7 s (bands at 20 k-points) on 4 vCPUs (AMD EPYC).", "r²SCAN+SOC single point with band energies (10 atoms, 3×3×3 k-mesh, with a search for the band edges over many further k-points): 6 s on 16 vCPUs (AMD EPYC).", "Together these used 6.6 vCPU-minutes.", "Of these, the runs added for a study of the band edges with spin–orbit coupling (methods run: r²SCAN, r²SCAN+SOC) used 3.1 vCPU-minutes.", "A calculation may also rest on runs that weren't added for it."]}}